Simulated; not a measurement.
{"material": "V on Cd₂SeTe(110)", "family": "semiconductors under one contact", "design": {"semiconductor": "Cd2SeTe", "face": "(110)", "contact": "V"}, "name": "V on Cd₂SeTe(110)", "semiconductor": "Cd2SeTe", "semiconductor_face": "(110)", "contact": "V", "contact_structure": "bcc", "contact_space_group": "Im-3m", "spin": "none, so any magnetic order is left out", "terminating_element": null, "segregated_element": null, "method": "Periodic cells of alternating semiconductor and contact, each with two interfaces and its own orientation of the contact, which takes the strain. The learned potential PET-MAD chose each cell's endings and arrangement. Our DFT code then relaxed all but the semiconductor's middle in r²SCAN (PAW, 480 eV). A barrier joins r²SCAN's Fermi level to the bulk's HSE06 band edges through the electrostatic potential in that middle, with spin–orbit coupling in the valence edge. It and the interface energy are means of the cell's two interfaces. The interface energy is against the bulk semiconductor and the strained contact, whose strain energy is the learned potential's, at the chemical potentials given, which are in the middle of any range that is left free, and against the pure element for any added atoms. That with no reservoir has each cell at the potentials that favour it least, of those that the two crystals allow with the difference between the two mixed elements held as given. A relaxation has settled once its forces are under 0.12 eV/Å and the next step promises under 0.03 eV, or once they are under 0.35 eV/Å and two steps have gained under 0.03 eV.", "check_against_measurements": {"summary": "The calculated electron barriers were compared with 84 published values, for cleanly laid metals and a few silicides on 16 semiconductors, and their difference between two semiconductors under one contact was 0.42 eV off (root mean square), or 0.38 eV without two partly finished cases. Diamond, SiC, GaN and ZnO were then set aside, as their barriers had been 0.6 to 1.2 eV off in separate checks of changing the contact, and on the other eleven it was 0.30 eV off, against 0.58 eV for predicting none, with barriers that were 0.16 eV too low on average, and nearly 0.4 eV on ZnS, ZnTe and CdTe. The difference between two contacts on one III–V crystal was worse than predicting none, and so was that between two nitrides or other such compounds on Si or Ge. On Ge, counting a later comparison, six of the seven contacts that were calculated under 0.35 eV measure 0.49 to 0.60. The ordered alloys, InAs, GaSb, AlSb, AlP, BP, BAs, BeTe, CdSe, the polar faces of CdS, compound contacts on any of these but Si and Ge, hole barriers, interface energies and the effect of changing the face are unchecked.", "properties": {"electron barrier": {"bar": "missed, with an error in a change of 0.42 eV, against a bar of 0.40 and 1.50 for predicting no change, once two partly finished cases are counted", "least_change_taken_as_resolved": "0.45 eV"}}, "failed": {"a barrier's change between two contacts on one III–V crystal": "an error in a change of 0.22 eV, against a bar of 0.40 and 0.17 for predicting no change", "a barrier's change between two nitrides or other such compounds on Si or Ge": "an error in a change of 0.36 eV, against a bar of 0.40 and 0.26 for predicting no change"}}, "notes": ["every interface is clean and at 0 K; the search lets the outer 3 to 4 Å of each crystal mix, which for a reactive metal can take up most or all of the contact, as that may be only 11 Å thick", "the search is short and can miss the lowest arrangement, and the barriers have no image lowering or band bending", "the k-mesh is shifted to leave out the zone's centre, so states at a band's very edge aren't sampled; a negative barrier means that the Fermi level lies in the band, and its size is rough", "VASP supplied the band edges' small steps from the k-mesh to the true extrema, and the spin–orbit shift", "the two mixed elements' chemical potentials differ as the energies of formation of CdSe and CdTe do, or as nearly as the contact allows", "Cd₂SeTe is an ordered crystal, which stands for the alloy with equal parts", "a parent compound's calculated gap is 0.2 to 0.4 eV too narrow, so this crystal's is probably narrower than the real alloy's"], "caution": "Some of these results are doubtful; see the notes after them.", "electron_barrier_eV": -0.36, "hole_barrier_eV": 1.46, "hse06_band_gap_eV": 1.1, "interface_energy_J_per_m2": 0.31, "interface_energy_with_no_reservoir_J_per_m2": 0.75, "values_are": "means over the cells", "cells_without_a_result": 0, "barrier_standard_error_eV": 0.25, "barrier_standard_error_is": "from the difference between a cell's two interfaces", "chemical_potentials_against_the_elements_eV": {"Cd": -0.55, "Se": -0.95, "Te": -0.55, "V": 0.0}, "cells": [{"contact_face": "(100)", "contact_strains_percent": [6.0, 0.6], "area_angstrom2": 56.9, "formula": "Cd20Se14Te12V54", "electron_barrier_eV": -0.55, "hole_barrier_eV": 1.64, "interface_energy_J_per_m2": 0.04, "k_mesh": [4, 4, 1], "largest_force_eV_per_angstrom": 0.036, "relaxation_settled": true, "thickest_mixed_layer_angstrom": 0.0, "contact_atoms": 54, "contact_atoms_over_3.6_angstrom_from_the_semiconductors": 32, "structure_from_the_learned_potential": {"lattice_angstrom": [[0.0, 6.324, 0.0], [-9.002, 0.0, 0.0], [0.087, 0.014, 39.224]], "species": ["V", "V", "V", "V", "V", "V", "V", "V", "V", "V", "V", "V", "V", "V", "V", "V", "V", "V", "Se", "Se", "Se", "Te", "Cd", "Te", "Te", "Cd", "Cd", "Se", "Cd", "Se", "Cd", "Cd", "Te", "Cd", "Te", "Se", "Cd", "Se", "Cd", "Cd", "Te", "Cd", "Te", "Se", "Cd", "Se", "Cd", "Cd", "Te", "Cd", "Te", "Se", "Cd", "Se", "Cd", "Cd", "Cd", "Te", "Te", "Cd", "Te", "Se", "Se", "Se", "V", "V", "V", "V", "V", "V", "V", "V", "V", "V", "V", "V", "V", "V", "V", "V", "V", "V", "V", "V", "V", "V", "V", "V", "V", "V", "V", "V", "V", "V", "V", "V", "V", "V", "V", "V"], "cartesian_positions_angstrom": [[-3.777, 3.458, -16.716], [-3.778, 0.302, -16.714], [-6.81, 0.307, -16.669], [-6.81, 3.455, -16.67], [-0.797, 0.298, -16.625], [-0.796, 3.463, -16.625], [-5.304, 1.884, -15.288], [-5.302, 5.048, -15.246], [-2.287, 5.049, -15.198], [-8.301, 1.887, -15.178], [-8.29, 5.05, -15.171], [-2.294, 1.884, -15.156], [-3.869, 3.499, -13.973], [-3.868, 0.28, -13.961], [-6.762, 3.444, -13.787], [-6.761, 0.343, -13.786], [-0.753, 3.533, -13.762], [-0.758, 0.25, -13.757], [-5.195, 1.892, -12.596], [-8.374, 1.893, -12.54], [-8.086, 5.056, -12.507], [-2.527, 5.044, -12.206], [-2.351, 1.902, -12.022], [-6.738, 1.748, -9.259], [-2.253, 1.626, -9.18], [-8.901, 0.274, -8.463], [-4.587, 0.289, -8.401], [-4.519, 4.671, -6.7], [-6.764, 3.152, -6.821], [0.006, 4.686, -6.718], [-2.252, 3.254, -6.782], [-4.501, 6.213, -4.5], [-6.751, 1.58, -4.5], [0.0, 6.213, -4.5], [-2.25, 1.58, -4.5], [-4.501, 4.744, -2.25], [-6.751, 3.273, -2.25], [0.0, 4.744, -2.25], [-2.25, 3.273, -2.25], [-4.501, 6.213, 0.0], [-6.751, 1.58, 0.0], [0.0, 6.213, 0.0], [-2.25, 1.58, 0.0], [-4.501, 4.744, 2.25], [-6.751, 3.273, 2.25], [0.0, 4.744, 2.25], [-2.25, 3.273, 2.25], [-4.501, 6.213, 4.5], [-6.751, 1.58, 4.5], [0.0, 6.213, 4.5], [-2.25, 1.58, 4.5], [-4.519, 4.683, 6.712], [-6.751, 3.153, 6.824], [0.005, 4.666, 6.695], [-2.264, 3.251, 6.788], [-8.918, 0.297, 8.378], [-4.606, 0.286, 8.44], [-2.252, 1.619, 9.18], [-6.771, 1.746, 9.261], [-2.161, 1.898, 12.026], [-1.981, 5.04, 12.211], [-5.426, 5.057, 12.508], [-5.141, 1.894, 12.548], [-8.316, 1.894, 12.601], [-3.753, 0.248, 13.757], [-3.757, 3.534, 13.762], [-6.748, 0.344, 13.79], [-6.748, 3.445, 13.789], [-0.637, 0.276, 13.96], [-0.642, 3.494, 13.977], [-2.21, 1.883, 15.158], [-5.217, 5.051, 15.177], [-5.205, 1.888, 15.185], [-2.217, 5.05, 15.199], [-8.2, 5.049, 15.253], [-8.202, 1.884, 15.292], [-3.705, 0.302, 16.626], [-3.706, 3.467, 16.628], [-6.694, 0.311, 16.673], [-6.694, 3.459, 16.674], [-0.725, 0.305, 16.716], [-0.725, 3.461, 16.718], [-2.215, 1.884, 18.152], [-8.202, 1.885, 18.199], [-5.203, 1.886, 18.138], [-2.216, 5.047, 18.163], [-8.204, 5.047, 18.191], [-5.201, 5.047, 18.134], [-3.703, 0.307, 19.587], [-0.705, 0.307, 19.639], [-6.706, 0.302, 19.615], [-3.703, 3.468, 19.588], [-0.705, 3.468, 19.639], [-6.706, 3.474, 19.615], [-5.208, 5.053, 21.037], [-2.193, 5.053, 21.063], [-8.21, 5.053, 21.095], [-5.209, 1.891, 21.029], [-2.194, 1.89, 21.073], [-8.208, 1.891, 21.092]]}, "structure_relaxed_in_r2scan": {"lattice_angstrom": [[0.0, 6.324, 0.0], [-9.002, 0.0, 0.0], [0.123, 0.037, 39.03]], "species": ["V", "V", "V", "V", "V", "V", "V", "V", "V", "V", "V", "V", "V", "V", "V", "V", "V", "V", "Se", "Se", "Se", "Te", "Cd", "Te", "Te", "Cd", "Cd", "Se", "Cd", "Se", "Cd", "Cd", "Te", "Cd", "Te", "Se", "Cd", "Se", "Cd", "Cd", "Te", "Cd", "Te", "Se", "Cd", "Se", "Cd", "Cd", "Te", "Cd", "Te", "Se", "Cd", "Se", "Cd", "Cd", "Cd", "Te", "Te", "Cd", "Te", "Se", "Se", "Se", "V", "V", "V", "V", "V", "V", "V", "V", "V", "V", "V", "V", "V", "V", "V", "V", "V", "V", "V", "V", "V", "V", "V", "V", "V", "V", "V", "V", "V", "V", "V", "V", "V", "V", "V", "V"], "cartesian_positions_angstrom": [[-3.781, 3.459, -16.688], [-3.781, 0.309, -16.688], [-6.817, 0.322, -16.667], [-6.818, 3.447, -16.667], [-0.818, 0.299, -16.592], [-0.818, 3.468, -16.593], [-5.3, 1.891, -15.293], [-5.308, 5.053, -15.26], [-2.299, 5.053, -15.18], [-8.32, 1.89, -15.185], [-8.288, 5.053, -15.179], [-2.299, 1.889, -15.158], [-3.864, 3.513, -13.995], [-3.864, 0.276, -13.989], [-6.754, 3.457, -13.836], [-6.753, 0.338, -13.837], [-0.733, 3.563, -13.808], [-0.737, 0.23, -13.801], [-5.202, 1.897, -12.61], [-8.38, 1.897, -12.544], [-8.05, 5.061, -12.513], [-2.53, 5.053, -12.185], [-2.334, 1.908, -12.146], [-6.739, 1.707, -9.259], [-2.25, 1.619, -9.189], [-8.928, 0.261, -8.465], [-4.559, 0.275, -8.41], [-4.514, 4.663, -6.674], [-6.757, 3.146, -6.866], [0.012, 4.676, -6.69], [-2.247, 3.231, -6.846], [-4.501, 6.213, -4.5], [-6.751, 1.58, -4.5], [0.0, 6.213, -4.5], [-2.25, 1.58, -4.5], [-4.501, 4.744, -2.25], [-6.751, 3.273, -2.25], [0.0, 4.744, -2.25], [-2.25, 3.273, -2.25], [-4.501, 6.213, 0.0], [-6.751, 1.58, 0.0], [0.0, 6.213, 0.0], [-2.25, 1.58, 0.0], [-4.501, 4.744, 2.25], [-6.751, 3.273, 2.25], [0.0, 4.744, 2.25], [-2.25, 3.273, 2.25], [-4.501, 6.213, 4.5], [-6.751, 1.58, 4.5], [0.0, 6.213, 4.5], [-2.25, 1.58, 4.5], [-4.516, 4.677, 6.693], [-6.75, 3.147, 6.871], [0.008, 4.665, 6.678], [-2.257, 3.225, 6.855], [-8.95, 0.279, 8.414], [-4.576, 0.266, 8.464], [-2.256, 1.621, 9.209], [-6.767, 1.708, 9.268], [-2.183, 1.9, 12.185], [-1.987, 5.046, 12.229], [-5.468, 5.054, 12.56], [-5.139, 1.89, 12.585], [-8.316, 1.89, 12.653], [-3.78, 0.224, 13.844], [-3.784, 3.556, 13.849], [-6.766, 0.331, 13.882], [-6.765, 3.45, 13.882], [-0.655, 0.271, 14.034], [-0.653, 3.506, 14.04], [-2.216, 1.883, 15.202], [-5.227, 5.044, 15.224], [-5.194, 1.882, 15.228], [-2.216, 5.047, 15.224], [-8.209, 5.047, 15.304], [-8.217, 1.883, 15.337], [-3.695, 0.295, 16.637], [-3.694, 3.463, 16.638], [-6.697, 0.318, 16.713], [-6.695, 3.441, 16.713], [-0.733, 0.304, 16.731], [-0.733, 3.454, 16.733], [-2.217, 1.88, 18.116], [-8.204, 1.882, 18.203], [-5.202, 1.881, 18.078], [-2.215, 5.044, 18.115], [-8.185, 5.042, 18.189], [-5.203, 5.042, 18.078], [-3.687, 0.306, 19.478], [-0.7, 0.306, 19.6], [-6.695, 0.314, 19.538], [-3.687, 3.474, 19.477], [-0.699, 3.475, 19.599], [-6.694, 3.466, 19.538], [-5.203, 5.069, 20.887], [-2.172, 5.069, 20.961], [-8.186, 5.069, 20.998], [-5.186, 1.904, 20.873], [-2.17, 1.906, 20.96], [-8.187, 1.906, 20.999]]}}, {"contact_face": "(110)", "contact_strains_percent": [0.6, -0.0], "area_angstrom2": 56.9, "formula": "Cd18Se14Te10V62", "electron_barrier_eV": -0.37, "hole_barrier_eV": 1.47, "interface_energy_J_per_m2": 0.4, "rough_electron_barriers_at_the_semiconductors_upper_and_lower_faces_from_the_field_in_its_middle_eV": [0.1, -0.85], "depth_of_the_deepest_atom_whose_bonding_differs_from_the_bulks_angstrom": 4.6, "k_mesh": [4, 4, 1], "largest_force_eV_per_angstrom": 0.055, "relaxation_settled": true, "thickest_mixed_layer_angstrom": 0.4, "contact_atoms": 62, "contact_atoms_over_3.6_angstrom_from_the_semiconductors": 41, "structure_from_the_learned_potential": {"lattice_angstrom": [[4.501, 6.324, 0.0], [-4.501, 6.324, 0.0], [-0.116, -0.309, 38.551]], "species": ["V", "V", "V", "V", "V", "V", "V", "V", "V", "V", "V", "V", "V", "V", "V", "V", "V", "V", "Se", "Se", "Se", "Se", "Cd", "Te", "Te", "Cd", "Cd", "Se", "Cd", "Se", "Cd", "Cd", "Te", "Cd", "Te", "Se", "Cd", "Se", "Cd", "Cd", "Te", "Cd", "Te", "Se", "Cd", "Se", "Cd", "Cd", "Te", "Cd", "Te", "Se", "Cd", "Se", "Cd", "Cd", "Te", "Te", "Se", "V", "V", "V", "V", "V", "V", "V", "V", "Se", "V", "V", "V", "V", "V", "V", "V", "V", "V", "V", "V", "V", "V", "V", "V", "V", "V", "V", "V", "V", "V", "V", "V", "V", "V", "V", "V", "V", "V", "V", "V", "V", "V", "V", "V", "V"], "cartesian_positions_angstrom": [[1.324, 6.439, -16.547], [-1.65, 2.209, -16.537], [-0.17, 4.332, -16.495], [0.32, 9.248, -16.477], [3.842, 5.738, -16.469], [-2.68, 5.019, -16.451], [2.35, 3.626, -16.433], [0.852, 1.527, -16.414], [-1.181, 7.136, -16.409], [0.848, 7.776, -14.47], [1.786, 5.176, -14.456], [-2.148, 3.498, -14.448], [3.358, 7.214, -14.42], [-0.153, 10.646, -14.354], [0.376, 3.04, -14.354], [-0.723, 5.633, -14.322], [-3.164, 6.404, -14.296], [-1.67, 8.581, -14.218], [2.596, 4.11, -12.53], [-2.811, 4.707, -12.512], [0.391, 1.466, -12.502], [-0.484, 7.218, -12.477], [2.117, 8.203, -11.971], [-2.232, 8.125, -9.268], [2.265, 7.885, -9.166], [0.158, 0.29, -8.433], [-0.118, 6.633, -8.394], [-0.005, 11.008, -6.709], [2.245, 3.166, -6.828], [-0.006, 4.676, -6.7], [-2.259, 3.233, -6.8], [0.0, 12.537, -4.5], [-2.25, 7.905, -4.5], [0.0, 6.213, -4.5], [2.25, 7.905, -4.5], [0.0, 11.068, -2.25], [2.25, 3.273, -2.25], [0.0, 4.744, -2.25], [-2.25, 3.273, -2.25], [0.0, 12.537, 0.0], [-2.25, 7.905, 0.0], [0.0, 6.213, 0.0], [2.25, 7.905, 0.0], [0.0, 11.068, 2.25], [2.25, 3.273, 2.25], [0.0, 4.744, 2.25], [-2.25, 3.273, 2.25], [0.0, 12.537, 4.5], [-2.25, 7.905, 4.5], [0.0, 6.213, 4.5], [2.25, 7.905, 4.5], [0.029, 10.981, 6.69], [2.14, 3.386, 6.656], [0.01, 4.877, 6.714], [-2.094, 3.365, 6.632], [0.077, 12.267, 8.958], [2.421, 8.278, 9.335], [-1.287, 6.669, 9.345], [1.606, 3.354, 9.513], [0.153, 2.524, 11.331], [-1.835, 8.293, 11.359], [0.707, 7.407, 11.373], [3.288, 6.725, 11.392], [-3.165, 6.118, 11.455], [1.705, 4.783, 11.487], [-0.735, 5.338, 11.486], [-2.255, 3.364, 11.565], [-0.237, 10.395, 11.682], [2.715, 8.214, 13.488], [2.236, 3.312, 13.513], [0.734, 1.211, 13.514], [-1.271, 6.824, 13.522], [1.223, 6.123, 13.553], [-0.262, 3.987, 13.565], [-2.787, 4.714, 13.586], [0.233, 8.863, 13.613], [3.701, 5.485, 13.652], [1.719, 4.698, 15.682], [0.222, 2.606, 15.667], [-1.781, 8.235, 15.66], [3.218, 6.858, 15.704], [-3.267, 6.117, 15.672], [-0.777, 5.421, 15.697], [-0.281, 10.336, 15.702], [-2.277, 3.313, 15.676], [0.715, 7.506, 15.698], [2.226, 3.308, 17.822], [0.728, 1.208, 17.812], [-1.291, 6.824, 17.818], [3.723, 5.418, 17.821], [-2.783, 4.719, 17.822], [-0.279, 4.013, 17.802], [0.216, 8.933, 17.818], [2.724, 8.232, 17.809], [1.215, 6.119, 17.812], [-1.787, 8.226, 19.968], [-3.276, 6.132, 19.968], [-0.798, 5.421, 19.94], [-0.281, 10.343, 19.96], [-2.28, 3.318, 19.929], [0.236, 2.612, 19.941], [0.704, 7.533, 19.933], [3.235, 6.825, 19.928], [1.72, 4.711, 19.935]]}, "structure_relaxed_in_r2scan": {"lattice_angstrom": [[4.501, 6.324, 0.0], [-4.501, 6.324, 0.0], [-0.099, -0.318, 38.408]], "species": ["V", "V", "V", "V", "V", "V", "V", "V", "V", "V", "V", "V", "V", "V", "V", "V", "V", "V", "Se", "Se", "Se", "Se", "Cd", "Te", "Te", "Cd", "Cd", "Se", "Cd", "Se", "Cd", "Cd", "Te", "Cd", "Te", "Se", "Cd", "Se", "Cd", "Cd", "Te", "Cd", "Te", "Se", "Cd", "Se", "Cd", "Cd", "Te", "Cd", "Te", "Se", "Cd", "Se", "Cd", "Cd", "Te", "Te", "Se", "V", "V", "V", "V", "V", "V", "V", "V", "Se", "V", "V", "V", "V", "V", "V", "V", "V", "V", "V", "V", "V", "V", "V", "V", "V", "V", "V", "V", "V", "V", "V", "V", "V", "V", "V", "V", "V", "V", "V", "V", "V", "V", "V", "V", "V"], "cartesian_positions_angstrom": [[1.294, 6.436, -16.537], [-1.657, 2.198, -16.539], [-0.202, 4.329, -16.504], [0.311, 9.242, -16.454], [3.83, 5.708, -16.426], [-2.686, 5.018, -16.476], [2.319, 3.616, -16.435], [0.826, 1.524, -16.433], [-1.215, 7.141, -16.401], [0.858, 7.766, -14.457], [1.745, 5.154, -14.515], [-2.119, 3.484, -14.489], [3.35, 7.179, -14.406], [-0.124, 10.593, -14.364], [0.321, 3.006, -14.408], [-0.746, 5.682, -14.324], [-3.158, 6.376, -14.372], [-1.696, 8.583, -14.252], [2.649, 4.216, -12.549], [-2.71, 4.735, -12.539], [0.485, 1.462, -12.537], [-0.496, 7.26, -12.464], [2.16, 8.191, -12.018], [-2.242, 8.088, -9.268], [2.266, 7.899, -9.151], [0.128, 0.266, -8.434], [-0.103, 6.61, -8.422], [-0.005, 10.997, -6.687], [2.247, 3.15, -6.855], [0.005, 4.678, -6.689], [-2.249, 3.23, -6.812], [0.0, 12.537, -4.5], [-2.25, 7.905, -4.5], [0.0, 6.213, -4.5], [2.25, 7.905, -4.5], [0.0, 11.068, -2.25], [2.25, 3.273, -2.25], [0.0, 4.744, -2.25], [-2.25, 3.273, -2.25], [0.0, 12.537, 0.0], [-2.25, 7.905, 0.0], [0.0, 6.213, 0.0], [2.25, 7.905, 0.0], [0.0, 11.068, 2.25], [2.25, 3.273, 2.25], [0.0, 4.744, 2.25], [-2.25, 3.273, 2.25], [0.0, 12.537, 4.5], [-2.25, 7.905, 4.5], [0.0, 6.213, 4.5], [2.25, 7.905, 4.5], [0.034, 11.02, 6.715], [2.165, 3.399, 6.695], [0.01, 4.854, 6.682], [-2.109, 3.357, 6.687], [0.08, 12.323, 9.013], [2.452, 8.341, 9.388], [-1.226, 6.708, 9.39], [1.636, 3.357, 9.518], [0.154, 2.494, 11.306], [-1.859, 8.313, 11.399], [0.756, 7.265, 11.368], [3.299, 6.738, 11.443], [-3.172, 6.167, 11.523], [1.71, 4.791, 11.491], [-0.763, 5.314, 11.516], [-2.232, 3.352, 11.667], [-0.216, 10.396, 11.701], [2.728, 8.2, 13.52], [2.234, 3.301, 13.524], [0.734, 1.221, 13.544], [-1.269, 6.802, 13.542], [1.225, 6.124, 13.548], [-0.267, 3.992, 13.557], [-2.782, 4.723, 13.631], [0.24, 8.835, 13.626], [3.699, 5.474, 13.701], [1.708, 4.7, 15.614], [0.228, 2.599, 15.635], [-1.782, 8.218, 15.628], [3.214, 6.857, 15.678], [-3.255, 6.116, 15.641], [-0.768, 5.421, 15.663], [-0.279, 10.328, 15.723], [-2.273, 3.308, 15.654], [0.702, 7.517, 15.675], [2.208, 3.317, 17.764], [0.735, 1.194, 17.746], [-1.29, 6.824, 17.766], [3.712, 5.423, 17.772], [-2.78, 4.7, 17.765], [-0.278, 4.015, 17.712], [0.202, 8.932, 17.773], [2.729, 8.229, 17.717], [1.206, 6.123, 17.726], [-1.805, 8.222, 19.901], [-3.279, 6.122, 19.887], [-0.813, 5.411, 19.863], [-0.294, 10.338, 19.896], [-2.281, 3.298, 19.856], [0.237, 2.598, 19.843], [0.68, 7.535, 19.873], [3.232, 6.791, 19.836], [1.696, 4.71, 19.87]]}}, {"contact_face": "(110)", "contact_strains_percent": [0.6, -0.0], "area_angstrom2": 56.9, "formula": "Cd19Se14Te10V62", "electron_barrier_eV": -0.17, "hole_barrier_eV": 1.27, "interface_energy_J_per_m2": 0.48, "rough_electron_barriers_at_the_semiconductors_upper_and_lower_faces_from_the_field_in_its_middle_eV": [-0.76, 0.42], "depth_of_the_deepest_atom_whose_bonding_differs_from_the_bulks_angstrom": 4.5, "k_mesh": [4, 4, 1], "largest_force_eV_per_angstrom": 0.067, "relaxation_settled": true, "thickest_mixed_layer_angstrom": 0.3, "contact_atoms": 62, "contact_atoms_over_3.6_angstrom_from_the_semiconductors": 41, "structure_from_the_learned_potential": {"lattice_angstrom": [[4.501, 6.324, 0.0], [-4.501, 6.324, 0.0], [-0.885, 0.423, 38.104]], "species": ["V", "V", "V", "V", "V", "V", "V", "V", "V", "Se", "V", "V", "V", "V", "V", "V", "V", "V", "Se", "Te", "Te", "Cd", "Se", "Cd", "Se", "Cd", "Cd", "Te", "Cd", "Te", "Se", "Cd", "Se", "Cd", "Cd", "Te", "Cd", "Te", "Se", "Cd", "Se", "Cd", "Cd", "Te", "Cd", "Te", "Se", "Cd", "Se", "Cd", "Cd", "Te", "Te", "Cd", "Cd", "Cd", "Se", "Se", "Se", "Se", "V", "V", "V", "V", "V", "V", "V", "V", "V", "V", "V", "V", "V", "V", "V", "V", "V", "V", "V", "V", "V", "V", "V", "V", "V", "V", "V", "V", "V", "V", "V", "V", "V", "V", "V", "V", "V", "V", "V", "V", "V", "V", "V", "V", "V"], "cartesian_positions_angstrom": [[-0.58, 4.638, -13.666], [0.833, 10.963, -13.606], [-0.617, 8.844, -13.513], [0.89, 2.505, -13.511], [0.898, 6.776, -13.505], [2.39, 4.644, -13.488], [-2.113, 6.753, -13.496], [3.878, 6.764, -13.486], [2.387, 8.844, -13.454], [-2.075, 4.651, -11.668], [0.763, 4.65, -11.594], [-0.568, 10.986, -11.459], [0.875, 8.806, -11.388], [-3.542, 6.8, -11.39], [-0.619, 6.815, -11.367], [-0.628, 2.445, -11.341], [-2.079, 8.861, -11.358], [2.433, 6.7, -11.3], [2.182, 4.506, -9.707], [2.281, 8.365, -9.122], [-1.97, 7.38, -9.081], [-0.066, 12.389, -8.913], [-0.029, 11.024, -6.674], [2.117, 3.331, -6.686], [0.034, 4.918, -6.794], [-2.118, 3.505, -6.527], [0.0, 12.537, -4.5], [-2.25, 7.905, -4.5], [0.0, 6.213, -4.5], [2.25, 7.905, -4.5], [0.0, 11.068, -2.25], [2.25, 3.273, -2.25], [0.0, 4.744, -2.25], [-2.25, 3.273, -2.25], [0.0, 12.537, 0.0], [-2.25, 7.905, 0.0], [0.0, 6.213, 0.0], [2.25, 7.905, 0.0], [0.0, 11.068, 2.25], [2.25, 3.273, 2.25], [0.0, 4.744, 2.25], [-2.25, 3.273, 2.25], [0.0, 12.537, 4.5], [-2.25, 7.905, 4.5], [0.0, 6.213, 4.5], [2.25, 7.905, 4.5], [-0.004, 11.15, 6.903], [2.331, 3.289, 6.711], [-0.003, 4.612, 6.639], [-2.339, 3.289, 6.712], [-0.003, 6.516, 8.358], [-2.288, 7.914, 8.997], [2.279, 7.918, 9.0], [-0.007, 12.459, 9.311], [1.535, 8.621, 11.589], [-1.564, 8.623, 11.59], [-0.013, 11.314, 11.983], [1.51, 5.686, 12.079], [-1.535, 5.683, 12.081], [-0.014, 2.472, 12.112], [-0.012, 9.301, 13.851], [-0.011, 5.047, 13.878], [2.982, 5.058, 13.888], [-3.008, 5.058, 13.886], [-0.012, 0.768, 13.943], [-1.544, 2.943, 13.994], [1.517, 2.943, 13.994], [1.446, 7.19, 14.033], [-1.468, 7.19, 14.035], [-0.011, 11.386, 16.034], [-1.502, 5.066, 16.037], [1.483, 5.067, 16.041], [-0.009, 2.933, 16.024], [1.479, 9.276, 16.049], [-1.498, 9.276, 16.048], [3.002, 7.16, 16.065], [-3.019, 7.16, 16.065], [-0.009, 7.171, 16.074], [-1.5, 2.955, 18.181], [1.494, 7.17, 18.181], [-0.011, 5.053, 18.196], [-3.006, 5.056, 18.186], [-0.009, 9.289, 18.189], [-1.507, 7.169, 18.179], [-0.009, 0.837, 18.183], [2.995, 5.056, 18.188], [1.487, 2.956, 18.18], [1.497, 9.277, 20.311], [-0.004, 7.179, 20.319], [-1.507, 5.061, 20.314], [-0.002, 11.385, 20.319], [-1.507, 9.272, 20.322], [-3.005, 7.17, 20.306], [2.994, 7.176, 20.324], [1.495, 5.062, 20.317], [-0.005, 2.944, 20.318], [0.013, 9.266, 22.468], [-1.516, 7.187, 22.449], [-3.004, 5.061, 22.436], [2.976, 5.066, 22.432], [1.498, 2.948, 22.453], [0.009, 0.858, 22.463], [1.496, 7.18, 22.461], [0.028, 5.064, 22.415], [-1.516, 2.936, 22.461]]}, "structure_relaxed_in_r2scan": {"lattice_angstrom": [[4.501, 6.324, 0.0], [-4.501, 6.324, 0.0], [-0.975, 0.383, 37.91]], "species": ["V", "V", "V", "V", "V", "V", "V", "V", "V", "Se", "V", "V", "V", "V", "V", "V", "V", "V", "Se", "Te", "Te", "Cd", "Se", "Cd", "Se", "Cd", "Cd", "Te", "Cd", "Te", "Se", "Cd", "Se", "Cd", "Cd", "Te", "Cd", "Te", "Se", "Cd", "Se", "Cd", "Cd", "Te", "Cd", "Te", "Se", "Cd", "Se", "Cd", "Cd", "Te", "Te", "Cd", "Cd", "Cd", "Se", "Se", "Se", "Se", "V", "V", "V", "V", "V", "V", "V", "V", "V", "V", "V", "V", "V", "V", "V", "V", "V", "V", "V", "V", "V", "V", "V", "V", "V", "V", "V", "V", "V", "V", "V", "V", "V", "V", "V", "V", "V", "V", "V", "V", "V", "V", "V", "V", "V"], "cartesian_positions_angstrom": [[-0.563, 4.664, -13.671], [0.899, 11.001, -13.528], [-0.572, 8.878, -13.481], [0.936, 2.52, -13.463], [0.963, 6.809, -13.456], [2.448, 4.668, -13.504], [-2.043, 6.805, -13.447], [3.924, 6.786, -13.451], [2.439, 8.838, -13.407], [-1.939, 4.699, -11.587], [0.788, 4.658, -11.737], [-0.64, 11.016, -11.441], [0.787, 8.969, -11.432], [-3.522, 6.817, -11.363], [-0.542, 6.944, -11.247], [-0.61, 2.402, -11.27], [-2.047, 8.886, -11.31], [2.502, 6.689, -11.291], [2.047, 4.531, -9.717], [2.115, 8.321, -9.149], [-2.016, 7.403, -9.012], [-0.127, 12.378, -8.915], [-0.067, 11.01, -6.652], [2.11, 3.261, -6.799], [0.022, 4.862, -6.749], [-2.161, 3.501, -6.575], [0.0, 12.537, -4.5], [-2.25, 7.905, -4.5], [0.0, 6.213, -4.5], [2.25, 7.905, -4.5], [0.0, 11.068, -2.25], [2.25, 3.273, -2.25], [0.0, 4.744, -2.25], [-2.25, 3.273, -2.25], [0.0, 12.537, 0.0], [-2.25, 7.905, 0.0], [0.0, 6.213, 0.0], [2.25, 7.905, 0.0], [0.0, 11.068, 2.25], [2.25, 3.273, 2.25], [0.0, 4.744, 2.25], [-2.25, 3.273, 2.25], [0.0, 12.537, 4.5], [-2.25, 7.905, 4.5], [0.0, 6.213, 4.5], [2.25, 7.905, 4.5], [0.0, 11.161, 6.881], [2.328, 3.303, 6.724], [0.0, 4.663, 6.666], [-2.328, 3.303, 6.723], [0.0, 6.554, 8.432], [-2.304, 7.962, 9.015], [2.305, 7.962, 9.013], [0.0, 12.454, 9.34], [1.554, 8.654, 11.633], [-1.54, 8.645, 11.634], [0.006, 11.337, 12.024], [1.542, 5.718, 12.085], [-1.527, 5.706, 12.08], [0.008, 2.591, 12.278], [0.005, 9.318, 13.883], [0.009, 5.008, 13.905], [2.966, 5.024, 13.924], [-2.948, 5.016, 13.925], [0.02, 0.687, 14.032], [-1.574, 2.899, 14.126], [1.6, 2.9, 14.127], [1.396, 7.198, 14.03], [-1.377, 7.184, 14.025], [0.004, 11.357, 16.072], [-1.475, 5.032, 16.07], [1.482, 5.038, 16.073], [0.005, 2.908, 16.133], [1.493, 9.258, 16.102], [-1.492, 9.273, 16.106], [3.002, 7.117, 16.09], [-3.004, 7.124, 16.071], [0.007, 7.14, 16.101], [-1.502, 2.923, 18.178], [1.497, 7.143, 18.149], [-0.01, 5.026, 18.156], [-2.995, 5.042, 18.162], [0.0, 9.276, 18.148], [-1.515, 7.136, 18.135], [-0.002, 0.805, 18.19], [2.997, 5.044, 18.155], [1.488, 2.912, 18.175], [1.484, 9.262, 20.248], [-0.028, 7.174, 20.235], [-1.518, 5.047, 20.222], [0.002, 11.367, 20.232], [-1.495, 9.25, 20.25], [-3.011, 7.143, 20.241], [3.003, 7.15, 20.275], [1.489, 5.043, 20.271], [-0.015, 2.918, 20.238], [-0.012, 9.252, 22.37], [-1.51, 7.194, 22.338], [-3.011, 5.044, 22.319], [2.964, 5.048, 22.343], [1.476, 2.937, 22.336], [-0.017, 0.839, 22.393], [1.469, 7.162, 22.346], [0.021, 5.052, 22.268], [-1.507, 2.904, 22.346]]}}], "notes_on_the_results": {"notes": ["in cells 1, 2 and 3 the two interfaces together are rich in the semiconductor's anions, as the search could choose among a face's endings and add atoms; a real contact with fewer to draw on could have another barrier", "at electron barriers under 0.14 eV the Fermi level is inside r²SCAN's own conduction band, whose electrons may hold the barrier up", "the search could add or remove atoms at the chemical potentials given, as if from a reservoir, and the interface energy includes what that gained; had the two crystals been their only source, with pure elements left over or the alloy's proportions shifted, the same cells would give 0.75 J/m², or less if those elements reacted in turn"]}, "run_times": ["structure search with the learned potential PET-MAD, 3 runs (100 to 105 atoms): 543 to 721 s each on 16 vCPUs (AMD EPYC).", "r²SCAN relaxation in our DFT code, 3 runs (100 to 105 atoms): 296 to 640 s each on 16 vCPUs (AMD EPYC).", "r²SCAN single point in our DFT code (100 atoms): 796 s on 16 vCPUs (AMD EPYC).", "r²SCAN single point in our DFT code, 2 runs (104 to 105 atoms): 164 to 185 s each on 16 vCPUs (AMD EPYC)."]}